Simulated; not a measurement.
{"formula": "MgCdTe2", "space_group": "I-42d", "property": "orbital make-up of the electronic states", "method": {"name": "r²SCAN+rVV10, with Löwdin's projections of the states", "program": "our DFT code", "known_error": "In our tests on 61 crystals, our DFT code and VASP agreed within 0.05 eV on a centre and 1 point on a share nine times in ten, but another choice of orbitals often changes a share by 10 to 60% of itself, and typically moves a centre by 0.1 eV, or by 0.3 for an early metal's d and 0.7 for a metal's p."}, "notes": ["Our DFT code projects the states on free atoms' orbitals, made orthogonal by Löwdin's method, and our own script averages over energy, so counts and shares are approximate.", "A shell's centre is the mean energy of the middle 80% of its filled states, over all its element's atoms, and its marks are the means around their 10% and 90% points. Its count includes its share of the bonds, so a formally empty shell has one too.", "In our tests against measurement (in arXiv:1505.05245 and arXiv:2007.11150), r²SCAN put the d states of Zn and Cd 1.6 to 3.2 eV too high.", "Energies are from the valence-band top, and states are counted down to −17 eV. A shell may have gaps between its marks, so its centre is a mean and needn't be a level. Weight in a distant band can pull a mark far out, and the centre too.", "The shares of the highest filled and the lowest empty state are means over any states that are degenerate with them. Those within 0.3 eV can differ, since a flatter band nearby can outweigh that state.", "These states are calculated without spin–orbit coupling, which would split Te 5p.", "The remaining notes are on the crystal's structure and ground state.", "The gap in r²SCAN+rVV10 is typically 20 to 30% too narrow, by our tests.", "With spin–orbit coupling a gap in r²SCAN+rVV10 is usually too narrow, so it needn't be nearer the real one than the gap without."], "caution": "Some of these results are doubtful; see the notes after them.", "structure": {"cell": {"a": 6.471, "c": 12.977}, "sites": [["Mg", "4a", 0, 0, 0], ["Cd", "4b", 0, 0, 0.5], ["Te", "8d", 0.2441, 0.25, 0.125]], "relaxed_in": "r²SCAN+rVV10", "starting_structure": "a calculated one from the Materials Project"}, "values": {"filled_shells": {"Cd 4d": {"electrons_per_atom": 10.0, "centre_eV": -7.97, "lower_mark_eV": -8.2, "upper_mark_eV": -7.8}, "Te 5s": {"electrons_per_atom": 1.9, "centre_eV": -10.39, "lower_mark_eV": -10.7, "upper_mark_eV": -8.3}, "Te 5p": {"electrons_per_atom": 5.2, "centre_eV": -1.66, "lower_mark_eV": -3.5, "upper_mark_eV": -0.5}}, "shares_within_0.3_eV_of_the_valence_band_top_percent": {"Te 5p": 95, "Cd 4d": 2, "the rest": 3}, "shares_within_0.3_eV_of_the_conduction_band_bottom_percent": {"Te 5s": 25, "Te 5p": 10, "the rest": 65}, "shares_of_the_highest_filled_state_percent": {"Te 5p": 96, "Cd 4d": 2, "the rest": 2}, "shares_of_the_lowest_empty_state_percent": {"Te 5s": 28, "Te 5p": 3, "the rest": 68}}, "ground_state": {"method": "r²SCAN+rVV10", "program": "our DFT code", "energy_above_hull_meV_per_atom": 3, "magnetic_order": "none"}, "notes_on_the_results": {"notes": ["The rest of the states lies in shells that aren't named, such as most elements' outer s, or in no orbital, as between the atoms. At the conduction-band bottom it is so large that the named shells are a poor description. Most metals' empty p shells aren't projected on, so their neighbours' counts and shares take in part of that weight."]}, "run_times": {"this_property": ["Our DFT code, r²SCAN+rVV10 single point with density of states (8 atoms, 5×5×5 k-mesh, 10×10×10 k-mesh for the density of states): 27 s on 16 vCPUs (Intel Xeon)."]}}